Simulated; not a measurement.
{"reaction": "[Ca(H₂O)₈]²⁺ + C₆H₄O₂²⁻ ⇌ [Ca(C₆H₄O₂)(H₂O)₆] + 2 H₂O", "what": "Binding of C₆H₄O₂²⁻, to give Ca(II) with 1 × catecholate, at a net charge of 0", "ligand": {"name": "catecholate", "as_a_neutral_molecule": "C₆H₆O₂", "SMILES_without_its_movable_protons,_and_with_its_donors_numbered": "[O-:1]c1ccccc1[O-:2]"}, "about": "An equilibrium in water at 25 °C and infinite dilution, of the sort that decides what wet etches, cleans and polishes dissolve and keep in solution. A complex here has one central atom, and is given in its lowest form found, with whatever number of bound waters that has. Ions and ligands are crossed to fill series, so many of these species would really precipitate, polymerise or react further, or form too slowly to be seen, and none of that is considered.", "series": ["Binding of C₆H₄O₂²⁻, to give M(II) with 1 × catecholate, at a net charge of 0", "Binding of L, with a charge of −2, to give Ca(II) with 1 × L, at a net charge of 0", "Binding of C₆H₄O₂²⁻, to give Ca(II) with n × catecholate, at a net charge of +2 − 2n"], "method": {"solvent": "There are two models of the water, both inside a continuum. The fuller one gives each solute 12 explicit outer waters, beyond any that are bound to its centre. The other has no outer waters. The continuum has no hydrogen bonds, and hydrates small or highly charged ions too weakly, so without outer waters a reaction that neutralises charge is often too favourable by many powers of ten.", "structures": "The learned potential OrbMol-v2, with a cheap continuum and corrections from DFT, searched the number of bound waters, the donors, the protons' places, the shape and the conformation. The lowest forms were then relaxed in B3LYP-D4 by PySCF, in C-PCM water with SMD's radii, with def2-SVP on H to F, def2-TZVP on heavier atoms (less the main groups' f functions), and diffuse functions on N, chalcogens and halogens. They were ranked by their free energy in ωB97M-V, the main method, less 8 kJ/mol for each bound water, which is our estimate of its gain from outer waters. The lowest was given outer waters, as were any close second and any likely form with one or two more bound waters, which may last only among outer ones. The lowest of those was then taken, by that method and the potential's vibrations, or by DFT's own where those were in doubt. It's used in every method. The model with no outer waters uses the form from which that cluster was begun, which needn't be its own lowest. Except under its clusters, a species is described below as it is with no outer waters.", "outer_waters": "The learned potential searched about 250 arrangements of the outer waters on that form, and B3LYP-D4 relaxed the whole of the likeliest cluster in which the solute keeps its protons and ligands. Its vibrations are from one-sided differences of DFT's forces, less the potential's estimate of their anharmonic error. A solute X has the chemical potential of X(H₂O)₁₂, less that of (H₂O)₁₂ at a twelfth of the liquid's concentration. One minimum so stands for the liquid's many arrangements. Bound waters may come off as it relaxes, which leaves more than 12 outer ones, and those further ones are subtracted at water's own chemical potential. The solute's conformation isn't searched again among the waters, so it may keep an inner hydrogen bond that they would really open. A free ligand, or an ion with only water's ligands, usually has the mean of two or three independent searches. Any CCSD(T) value with outer waters is ωB97M-V's, plus what CCSD(T) changes in the reaction without them, in which each proton is for this counted as H₃O⁺ less H₂O. There is none if a species has another form among the waters.", "free_energies": "All methods share the terms for nuclear motion: a rigid rotor with B3LYP-D4's unscaled harmonic vibrations, from differences of its forces, with Grimme's free-rotor entropy for modes under about 100 cm⁻¹. Small imaginary wavenumbers, which waters' nearly free turns often give, count as real. The terms include the spin's multiplicity and the symmetry number, which for a complex and its clusters is that of its donors on the nearest ideal polyhedron, halved if it's chiral and its ligand isn't. A linear complex has the whole molecule's, if that is larger. Other forms, conformers and orbital degeneracy aren't counted. Solutes are at 1 mol/L, and water is the pure liquid.", "energies": "Final energies are single points by PySCF, in the def2-TZVPD basis with density fitting, in SMD's continuum of water at 25 °C, with SMD18's radii for Br and I and at least 2 Å for each metal. Elements past Kr have def2's scalar-relativistic core potentials, and there is no other relativity, no spin–orbit coupling and no counterpoise correction. The second continuum is C-PCM, with 1.2 times the van der Waals radii (1.32 Å for H, and at least 2.4 Å for metals) and no surface tensions. The values in a vacuum are on the same structures. There most ions with two or more negative charges don't bind their last electrons, which only the basis holds in.", "water": "With outer waters, a water molecule's chemical potential is the step from (H₂O)₁₂ to (H₂O)₁₃, by the means of about 16 searches of each. Without them, it's that of one molecule in the continuum, at 55.34 mol/L.", "properties": "Charges, spins and Wiberg's bond orders are of ωB97M-V's orbitals in SMD, in intrinsic atomic orbitals that are built on the free atoms' Hartree–Fock orbitals. The frontier levels are that calculation's too, where the lowest empty one is often a diffuse state, and the dipole is about the centre of mass.", "tests": "Of 464 species that were searched again with twice the starts, 13 came out over 14 kJ/mol lower with outer waters, which is 2.5 powers of ten in a constant, and 13 as much higher. The largest fall was 25 kJ/mol. Of 925 searches of outer waters on ions that had several, 1 ended over 25 kJ/mol above their middle one, or the lower of two. Such a stray is left out, but wouldn't be noticed in a complex with a ligand, which nearly always has only one. In 189 reactions with no outer waters, ωB97M-V/def2-QZVPPD was 2.9 kJ/mol from the main method on average (4.2% of their free energies' mean size). In 189 reactions with no outer waters, ωB97M-V by Psi4 was 0.9 kJ/mol from the main method on average (1.3% of their free energies' mean size).", "runs": "The runs below include those on rival forms, whose warnings needn't apply to the forms that are used."}, "results": [{"model": "with 12 outer waters", "equation": "[Ca(H₂O)₈]²⁺ + C₆H₄O₂²⁻ ⇌ [Ca(C₆H₄O₂)(H₂O)₆] + 2 H₂O", "known_error": "Against 553 binding constants that were measured, or follow from measured constants, ωB97M-V's values with 12 outer waters were 2.5 powers of ten off on average (50% of their mean size), with a mean error of +1.8. The other methods' average misses were: PBE0-D3(BJ) 3.3, r²SCAN-D4 2.9, CCSD(T) 2.5 (on 131). Between like-charged cases that differ only in the ion or the ligand, the 2741 changes were off by 67% of their measured mean size, and 92% of the 1754 of a power of ten or more had the right sign. Within one oxidation state, the 2708 changes were off by 67% of their measured mean size, and 92% of the 1736 of a power of ten or more had the right sign. The check of ωB97M-V, whose marks were 2 powers of ten, 50% and 85%, was missed. For the 172 with a ligand that we class, like this one, as binding by two donors, the mean error was +2.3, with a standard deviation of 1.8. For the 77 with this case's charges, the mean error was +2.1, with a standard deviation of 2.1. For the 14 with this ion, the mean error was +2.7, with a standard deviation of 3.2. For the 9 with this ligand, the mean error was +2.7, with a standard deviation of 2.2.", "scatter": "Independent searches of one solute's outer waters scatter by about 6 kJ/mol, which here is a standard deviation of about 1.4 in the value.", "log₁₀ K of binding": {"ωB97M-V": 6.8, "PBE0-D3(BJ)": 8.1, "r²SCAN-D4": 6.4}, "agreement": "The 3 methods agree in sign, and span 1.7, or 25% of ωB97M-V's value. They share the structures and the model of the water, whose errors aren't in that spread."}, {"model": "with no outer waters", "equation": "[Ca(H₂O)₉]²⁺ + C₆H₄O₂²⁻ ⇌ [Ca(C₆H₄O₂)(H₂O)₆] + 3 H₂O", "known_error": "Against 553 binding constants that were measured, or follow from measured constants, ωB97M-V's values with no outer waters were 9.3 powers of ten off on average (185% of their mean size), with a mean error of +9.3. The other methods' average misses were: PBE0-D3(BJ) 10.0, r²SCAN-D4 10.1, LC-ωPBE-D3(BJ) 10.4, CCSD(T) 9.1 (on 188). Between like-charged cases that differ only in the ion or the ligand, the 2741 changes were off by 121% of their measured mean size, and 93% of the 1754 of a power of ten or more had the right sign. Within one oxidation state, the 2708 changes were off by 120% of their measured mean size, and 93% of the 1736 of a power of ten or more had the right sign. The check of ωB97M-V, whose marks were 2 powers of ten, 50% and 85%, was missed. For the 172 with a ligand that we class, like this one, as binding by two donors, the mean error was +9.8, with a standard deviation of 4.6. For the 77 with this case's charges, the mean error was +10.2, with a standard deviation of 3.4. For the 14 with this ion, the mean error was +9.7, with a standard deviation of 5.2. For the 9 with this ligand, the mean error was +15.7, with a standard deviation of 6.3.", "log₁₀ K of binding": {"ωB97M-V": 16.4, "PBE0-D3(BJ)": 18.9, "r²SCAN-D4": 17.5, "LC-ωPBE-D3(BJ)": 18.7}, "agreement": "The 4 methods agree in sign, and span 2.5, or 15% of ωB97M-V's value. They share the structures and the model of the water, whose errors aren't in that spread.", "in_another_continuum": {"ωB97M-V in C-PCM": 24.1}}], "free_energy's_parts_kJ_per_mol": {"ωB97M-V energy in a vacuum": -1499.2, "ωB97M-V SMD solvation": 1427.9, "B3LYP-D4 nuclear motion, with spin and symmetry": -22.5, "total with no outer waters": -93.8, "ωB97M-V change to the model with outer waters": 54.8, "total with 12 outer waters": -38.9}, "species": [{"species": "[Ca(H₂O)₉]²⁺", "spin": "singlet", "coordination_number": 9, "shape": "tricapped trigonal prismatic", "bonds_to_the_centre": [{"donor": "H₂O", "B3LYP-D4_lengths_Å": [2.472, 2.479, 2.487, 2.487, 2.497, 2.512, 2.567, 2.656, 2.677], "ωB97M-V_bond_orders": [0.06, 0.06, 0.05, 0.06, 0.05, 0.05, 0.04, 0.04, 0.04]}], "ωB97M-V_charges_e": {"Ca": 1.75, "H₂O, on average": 0.03}, "most_positive_proton": {"on": "O", "ωB97M-V_charge_e": 0.421, "B3LYP-D4_bond_length_Å": 0.97}, "ωB97M-V_levels_eV": {"highest filled": -11.918, "lowest empty": 0.294}, "ωB97M-V_dipole_D": 3.21, "ωB97M-V_SMD_solvation_energy_kJ_per_mol": -825.2, "B3LYP-D4_zero_point_energy_kJ_per_mol": 558.8, "symmetry_number": 6, "searched": {"relaxations by the learned potential": 264, "constitutions ranked by DFT": 12, "forms that DFT began to relax": 6}, "other_forms": [{"form": "[Ca(H₂O)₈]²⁺", "spin": "singlet", "shape": "square antiprismatic", "donors": {"H₂O": 8}, "free_energy_above_it_with_no_outer_waters_kJ_per_mol": {"ωB97M-V": -18.5, "PBE0-D3(BJ)": -20.8, "r²SCAN-D4": -16.7, "LC-ωPBE-D3(BJ)": -23.5}}, {"form": "[Ca(H₂O)₇]²⁺", "spin": "singlet", "shape": "pentagonal bipyramidal", "donors": {"H₂O": 7}, "free_energy_above_it_with_no_outer_waters_kJ_per_mol": {"ωB97M-V": -15.8, "PBE0-D3(BJ)": -21.1, "r²SCAN-D4": -13.0, "LC-ωPBE-D3(BJ)": -25.9}}], "forms_compared_with_outer_waters": {"about": "Each is from its own search, and as DFT left it. Their free energies are by ωB97M-V and the learned potential's vibrations, and are unsure by about 10 kJ/mol. ", "forms": [{"form": "[Ca(H₂O)₈]²⁺", "spin": "singlet", "shape": "dodecahedral", "donors": {"H₂O": 8}, "free_energy_kJ_per_mol": 0}, {"form": "[Ca(H₂O)₈]²⁺", "spin": "singlet", "shape": "square antiprismatic", "donors": {"H₂O": 8}}]}, "its_clusters_with_outer_waters": [{"its_form_in_this_cluster": {"form": "[Ca(H₂O)₈]²⁺", "spin": "singlet", "shape": "dodecahedral", "donors": {"H₂O": 8}}, "hydrogen_bonds_given_to_the_outer_waters": 13, "hydrogen_bonds_taken_from_them": 6, "ωB97M-V_charge_on_them_e": 0.41, "B3LYP-D4_bonds_to_the_centre_Å": {"H₂O": [2.457, 2.47, 2.472, 2.488, 2.489, 2.501, 2.555, 2.726]}, "ωB97M-V_chemical_potential_less_that_with_no_outer_waters_kJ_per_mol": 3.6}, {"its_form_in_this_cluster": {"form": "[Ca(H₂O)₈]²⁺", "spin": "singlet", "shape": "square antiprismatic", "donors": {"H₂O": 8}}, "hydrogen_bonds_given_to_the_outer_waters": 13, "hydrogen_bonds_taken_from_them": 5, "ωB97M-V_charge_on_them_e": 0.48, "B3LYP-D4_bonds_to_the_centre_Å": {"H₂O": [2.448, 2.454, 2.456, 2.528, 2.542, 2.543, 2.567, 2.571]}, "ωB97M-V_chemical_potential_less_that_with_no_outer_waters_kJ_per_mol": 7.1}]}, {"species": "C₆H₄O₂²⁻", "spin": "singlet", "ωB97M-V_most_negative_donor's_charge_e": -0.92, "ωB97M-V_levels_eV": {"highest filled": -6.271, "lowest empty": 1.374}, "ωB97M-V_dipole_D": 12.17, "ωB97M-V_SMD_solvation_energy_kJ_per_mol": -926.7, "B3LYP-D4_zero_point_energy_kJ_per_mol": 218.0, "symmetry_number": 2, "searched": {"relaxations by the learned potential": 132, "constitutions ranked by DFT": 1, "forms that DFT began to relax": 3}, "its_clusters_with_outer_waters": [{"hydrogen_bonds_given_to_the_outer_waters": 0, "hydrogen_bonds_taken_from_them": 6, "ωB97M-V_charge_on_them_e": -0.68, "ωB97M-V_chemical_potential_less_that_with_no_outer_waters_kJ_per_mol": -67.7}, {"hydrogen_bonds_given_to_the_outer_waters": 0, "hydrogen_bonds_taken_from_them": 6, "ωB97M-V_charge_on_them_e": -0.68, "ωB97M-V_chemical_potential_less_that_with_no_outer_waters_kJ_per_mol": -67.4}, {"hydrogen_bonds_given_to_the_outer_waters": 0, "hydrogen_bonds_taken_from_them": 6, "ωB97M-V_charge_on_them_e": -0.65, "ωB97M-V_chemical_potential_less_that_with_no_outer_waters_kJ_per_mol": -65.4}]}, {"species": "[Ca(C₆H₄O₂)(H₂O)₆]", "spin": "singlet", "coordination_number": 7, "shape": "capped octahedral", "opposite_each_other": ["H₂O and H₂O", "H₂O and H₂O", "H₂O and phenolic O of C₆H₄O₂"], "bonds_to_the_centre": [{"donor": "phenolic O of C₆H₄O₂", "B3LYP-D4_lengths_Å": [2.274], "ωB97M-V_bond_orders": [0.07]}, {"donor": "H₂O", "B3LYP-D4_lengths_Å": [2.415, 2.416, 2.421, 2.439, 2.45, 2.612], "ωB97M-V_bond_orders": [0.06, 0.06, 0.06, 0.06, 0.06, 0.04]}], "ωB97M-V_charges_e": {"Ca": 1.77, "C₆H₄O₂": -1.59, "H₂O, on average": -0.03}, "most_positive_proton": {"on": "O", "ωB97M-V_charge_e": 0.428, "B3LYP-D4_bond_length_Å": 0.97}, "ωB97M-V_levels_eV": {"highest filled": -7.034, "lowest empty": 0.487}, "ωB97M-V_dipole_D": 22.95, "ωB97M-V_SMD_solvation_energy_kJ_per_mol": -231.7, "B3LYP-D4_zero_point_energy_kJ_per_mol": 598.9, "symmetry_number": 1, "searched": {"relaxations by the learned potential": 352, "constitutions ranked by DFT": 54, "forms that DFT began to relax": 12}, "other_forms": [{"form": "[Ca(C₆H₄O₂)(H₂O)₇]", "spin": "singlet", "shape": "square antiprismatic", "donors": {"phenolic O of C₆H₄O₂": 1, "H₂O": 7}, "free_energy_above_it_with_no_outer_waters_kJ_per_mol": {"ωB97M-V": 5.5, "PBE0-D3(BJ)": 7.0, "r²SCAN-D4": 2.2, "LC-ωPBE-D3(BJ)": 8.9}}, {"form": "[Ca(C₆H₄O₂)(H₂O)₅]", "spin": "singlet", "shape": "capped trigonal prismatic", "donors": {"phenolic O of C₆H₄O₂": 2, "H₂O": 5}, "free_energy_above_it_with_no_outer_waters_kJ_per_mol": {"ωB97M-V": 2.9, "PBE0-D3(BJ)": 6.5, "r²SCAN-D4": 9.2, "LC-ωPBE-D3(BJ)": 3.3}}], "B3LYP-D4_harmonic_wavenumbers_cm⁻¹": "19 37 39 52 64 72 80 97 101 104 107 119 124 134 151 164 176 178 199 206 215 220 243 250 264 277 288 293 323 330 348 353 363 368 383 398 438 483 527 572 580 605 611 613 753 758 793 861 863 893 933 956 971 1050 1055 1106 1139 1225 1277 1302 1329 1460 1511 1572 1576 1577 1578 1598 1605 1616 1630 2668 2780 3148 3152 3165 3178 3181 3767 3768 3771 3820 3820 3821 3844 3847 3850", "B3LYP-D4_atoms_Å": "Ca 0.000 0.000 0.000; O 2.479 -1.251 -2.146; C 2.887 -2.306 -1.424; C 3.906 -3.156 -1.892; C 4.353 -4.266 -1.157; C 3.774 -4.546 0.082; C 2.756 -3.714 0.573; C 2.289 -2.595 -0.143; O 1.323 -1.818 0.342; H 4.352 -2.926 -2.865; H 5.149 -4.901 -1.558; H 4.107 -5.405 0.672; H 2.295 -3.924 1.544; O -0.326 -1.312 2.236; O -0.946 1.955 -1.134; O -2.321 -0.671 0.051; O 2.110 0.899 -0.774; O 0.175 1.684 1.723; O -0.057 -0.829 -2.293; H 0.428 -1.768 1.765; H 0.056 -0.943 3.046; H -1.667 2.472 -0.743; H -1.168 1.886 -2.076; H -2.632 -1.399 0.611; H -2.900 -0.677 -0.727; H 2.370 0.089 -1.340; H 2.155 1.667 -1.362; H 0.260 2.635 1.555; H -0.216 1.611 2.607; H 0.929 -1.097 -2.316; H -0.557 -1.639 -2.472", "forms_compared_with_outer_waters": {"about": "Each is from its own search, and as DFT left it. Their free energies are by ωB97M-V and the learned potential's vibrations, and are unsure by about 10 kJ/mol. ", "forms": [{"form": "[Ca(C₆H₄O₂)(H₂O)₆]", "spin": "singlet", "shape": "capped trigonal prismatic", "donors": {"phenolic O of C₆H₄O₂": 1, "H₂O": 6}, "free_energy_kJ_per_mol": 0}, {"form": "[Ca(C₆H₄O₂)(H₂O)₆]", "spin": "singlet", "shape": "pentagonal bipyramidal", "donors": {"phenolic O of C₆H₄O₂": 1, "H₂O": 6}, "free_energy_kJ_per_mol": 12}]}, "its_clusters_with_outer_waters": [{"hydrogen_bonds_given_to_the_outer_waters": 7, "hydrogen_bonds_taken_from_them": 5, "ωB97M-V_charge_on_them_e": -0.02, "B3LYP-D4_bonds_to_the_centre_Å": {"phenolic O of C₆H₄O₂": [2.326], "H₂O": [2.413, 2.416, 2.419, 2.426, 2.484, 2.553]}, "ωB97M-V_chemical_potential_less_that_with_no_outer_waters_kJ_per_mol": -33.7}], "the_first_cluster's_B3LYP-D4_atoms_Å": "Ca 0.000 0.000 0.000; O 3.201 -0.652 -1.829; C 3.265 -1.917 -1.362; C 4.047 -2.882 -2.019; C 4.074 -4.222 -1.608; C 3.303 -4.618 -0.513; C 2.533 -3.667 0.172; C 2.502 -2.311 -0.211; O 1.782 -1.418 0.471; H 4.633 -2.562 -2.885; H 4.689 -4.946 -2.149; H 3.301 -5.660 -0.181; H 1.934 -3.961 1.040; O -0.181 -1.195 2.249; O -1.612 1.423 -1.109; O -1.670 -1.734 -0.302; O 1.903 1.313 -0.702; O -0.164 1.830 1.564; O 0.465 -0.752 -2.321; H 0.623 -1.621 1.866; H 0.170 -0.606 2.950; H -1.828 2.320 -0.760; H -1.417 1.545 -2.061; H -2.190 -2.098 0.431; H -2.234 -1.818 -1.085; H 2.452 0.580 -1.121; H 1.745 1.997 -1.390; H 0.166 2.672 1.174; H 0.346 1.669 2.388; H 1.448 -0.671 -2.312; H 0.316 -1.719 -2.474; O 1.209 0.780 3.707; H 1.423 1.037 4.616; H 2.058 0.463 3.288; O 3.990 2.111 0.797; H 4.674 1.761 0.181; H 3.153 1.900 0.306; O -2.135 3.921 -0.039; H -2.482 4.566 -0.674; H -1.209 4.201 0.129; O 3.295 -0.165 2.305; H 2.757 -0.638 1.608; H 3.645 0.629 1.845; O 0.427 -3.457 -2.684; H 0.995 -3.698 -1.932; H 1.038 -3.415 -3.461; O 3.203 -0.647 -4.476; H 3.247 -0.605 -3.473; H 2.575 0.047 -4.728; O 1.110 3.285 -2.450; H 0.548 2.699 -3.013; H 1.740 3.712 -3.048; O 0.626 4.152 0.216; H 1.502 4.418 0.587; H 0.806 3.894 -0.713; O -0.468 1.403 -3.653; H -0.126 0.524 -3.351; H -0.777 1.288 -4.563; O 3.132 4.680 1.243; H 3.578 3.816 1.066; H 3.629 5.334 0.729; O 5.434 0.680 -1.124; H 5.760 1.147 -1.907; H 4.626 0.183 -1.437; O 2.063 -3.121 -4.867; H 2.461 -2.218 -4.765; H 1.535 -3.073 -5.678"}], "run_times": ["a search by a learned potential (OrbMol-v2, with a cheap continuum), with single points by B3LYP-D4 in C-PCM water in PySCF, 4 runs (3 to 34 atoms): 18 to 1,631 s each on 8 vCPUs (AMD EPYC).", "relaxation of the likeliest forms by B3LYP-D4 in C-PCM water, in PySCF, 2 runs (22 to 28 atoms): 233 to 1,302 s each on 8 vCPUs (AMD EPYC).", "a search by a learned potential (OrbMol-v2, with a cheap continuum), with single points and forces by B3LYP-D4 in C-PCM water in PySCF, 2 runs (28 to 37 atoms): 265 to 1,650 s each on 8 vCPUs (AMD EPYC).", "relaxation of the likeliest forms by B3LYP-D4 in C-PCM water, in PySCF, 2 runs (3 to 12 atoms): 17 to 85 s each on 4 vCPUs (AMD EPYC).", "vibrations by B3LYP-D4 in C-PCM water, in PySCF, 2 runs (3 to 12 atoms): 5 to 221 s each on 4 vCPUs (AMD EPYC).", "def2-TZVPD single points in PySCF, in four functionals in SMD water, and in ωB97M-V also in C-PCM and a vacuum, 7 runs (3 to 28 atoms): 11 to 1,006 s each on 4 vCPUs (AMD EPYC, Intel Xeon).", "vibrations by B3LYP-D4 in C-PCM water, in PySCF, 6 runs (22 to 31 atoms): 368 to 1,319 s each on 16 vCPUs (AMD EPYC, Intel Xeon).", "a search of outer waters by a learned potential (OrbMol-v2, with a cheap continuum), 9 runs (48 to 70 atoms): 1,015 to 2,334 s each on 32 vCPUs (AMD EPYC, Intel Xeon).", "relaxation with outer waters by B3LYP-D4 in C-PCM water, in PySCF, 7 runs (48 to 64 atoms): 545 to 1,506 s each on 16 vCPUs (AMD EPYC, Intel Xeon).", "def2-TZVPD single points in PySCF, in three functionals in SMD water, 5 runs (61 to 67 atoms): 722 to 1,824 s each on 32 vCPUs (AMD EPYC).", "vibrations with outer waters by B3LYP-D4 in C-PCM water, in PySCF, 16 runs (48 to 67 atoms): 985 to 3,327 s each on 32 vCPUs (AMD EPYC, Intel Xeon).", "def2-TZVPD single points in PySCF, in three functionals in SMD water, 3 runs (48 atoms): 778 to 1,150 s each on 16 vCPUs (AMD EPYC, Intel Xeon).", "relaxation of the likeliest forms by B3LYP-D4 in C-PCM water, in PySCF, 3 runs (34 to 37 atoms): 235 to 1,649 s each on 16 vCPUs (AMD EPYC).", "def2-TZVPD single points in PySCF, in four functionals in SMD water, and in ωB97M-V also in C-PCM and a vacuum, 7 runs (28 to 34 atoms): 631 to 1,289 s each on 8 vCPUs (AMD EPYC, Intel Xeon).", "vibrations by B3LYP-D4 in C-PCM water, in PySCF, 2 runs (34 atoms): 1,029 to 1,275 s each on 32 vCPUs (AMD EPYC, Intel Xeon).", "relaxation with outer waters by B3LYP-D4 in C-PCM water, in PySCF, 2 runs (67 to 70 atoms): 986 to 1,408 s each on 32 vCPUs (AMD EPYC, Intel Xeon).", "def2-TZVPD single points in PySCF, in three functionals in SMD water (70 atoms): 1,425 s on 60 vCPUs (Intel Xeon)."]}